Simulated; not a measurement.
{"formula": "MgAgZn", "space_group": "Immm", "property": "relaxed structure and formation energy", "method": {"name": "r²SCAN", "program": "dft", "known_error": "On alloys and other crystals with few anions or none in our tests, it missed measured formation enthalpies by 0.05 eV per atom and volumes by 1.5% on average. Its competing phases and elements may have used any of our builds. Put on one zero, their energies agreed within 0.13 meV per atom in nine of ten, but about one magnetic run in fifty ended in another state."}, "notes": ["A learned potential took the relaxation's first steps, and DFT finished it. No distortion of lower symmetry was looked for, except any that an order of spins or orbitals brings, so the crystal may be unstable against one.", "The hull is built from a list of measured and predicted phases of these elements, in the same method. Most of those were relaxed by a learned potential and then loosely by DFT, which in a few left the potential's cell as it was.", "In our tests the cohesive energies of 22 transition metals missed by 0.4 eV per atom on average, and a compound carries its elements' errors in proportion.", "The states at the Fermi level are averaged over about 0.1 eV.", "The formation energy is relative to hcp Mg, fcc Ag and hcp Zn."], "values": {"formation_energy_eV_per_atom": -0.118, "energy_above_hull_meV_per_atom": 52, "cohesive_energy_eV_per_atom": 2.14, "band_gap_eV": 0.0, "states_at_fermi_level_per_eV_per_atom": 0.28, "unenhanced_sommerfeld_coefficient_mJ_per_K2_per_mol_of_atoms": 0.65, "density_g_per_cm3": 6.35, "volume_Å3_per_atom": 17.22, "magnetic_order": "none", "dimensions_of_bonding": 3, "is_polar": false, "nearest_neighbours_Å": {"Zn–Zn": 2.52, "Ag–Zn": 2.6, "Mg–Mg": 2.9}, "neighbours": {"Mg": "2 Mg at 2.90 and 2.92 Å, 6 Ag (2 at 2.95 and 4 at 3.01 Å) and 6 Zn (4 at 2.97 and 2 at 3.05 Å)", "Ag": "4 Zn (2 at 2.60 and 2 at 2.91 Å), 1 Ag at 2.75 Å and 6 Mg (2 at 2.95 and 4 at 3.01 Å)", "Zn": "1 Zn at 2.52 Å, 4 Ag (2 at 2.60 and 2 at 2.91 Å) and 6 Mg (4 at 2.97 and 2 at 3.05 Å)"}, "lowest_mixture_of_other_formulas": [{"formula": "Mg2AgZn3", "space_group": "R-3m", "share_of_atoms": 0.667, "formation_energy_eV_per_atom": -0.176, "structure_is_from": "Alexandria"}, {"formula": "MgAg3", "space_group": "Cmcm", "share_of_atoms": 0.222, "formation_energy_eV_per_atom": -0.13, "structure_is_by_analogy": true}, {"formula": "MgAg", "space_group": "Pm-3m", "share_of_atoms": 0.111, "formation_energy_eV_per_atom": -0.211, "structure_is_from": "the Materials Project"}], "energy_above_that_mixture_meV_per_atom": 51}, "structure": {"cell": {"a": 4.504, "b": 5.822, "c": 7.88}, "sites": [["Mg", "4g", 0, 0.2512, 0], ["Ag", "4i", 0, 0, 0.3253], ["Zn", "4j", 0.5, 0, 0.1601]], "relaxed_in": "r²SCAN", "before_relaxation": {"source": "a guess, made by putting other elements into another crystal's structure, and relaxing or resizing it with learned potentials", "space_group": "Immm", "cell": {"a": 4.482, "b": 5.882, "c": 7.828}, "sites": [["Mg", "4g", 0, 0.2511, 0], ["Ag", "4i", 0, 0, 0.3243], ["Zn", "4j", 0.5, 0, 0.1596]]}}, "notes_on_the_results": {"notes": ["The crystal lies 52 meV per atom above another structure of this formula, one built by analogy with a form of MgCuZn, in space group Imma. That structure has a formation energy of −0.170 eV per atom and 17.4 Å³ per atom, and is listed with 6 atoms in its primitive cell. On its own mesh of k-points, that structure's gap is zero in r²SCAN.", "The relaxed crystal is itself among the listed phases, one built by analogy with a form of CaAgZn.", "No lower state came from starting with parallel spins."]}, "run_times": {"relaxation_and_ground_state": ["The learned potential PET-MAD, first guess at the structure, which DFT may not use (6 atoms): 13 s on 4 vCPUs (AMD EPYC).", "r²SCAN single point, 5 runs (6 atoms): from 6 s (360 k-points, light settings) to 12 s (360 k-points, spin-polarised, light settings) on 4 vCPUs (Intel Xeon), summing to 46 s.", "r²SCAN relaxation, 2 runs (6 atoms): 12 s (500 k-points, 5 steps) and 12 s (1,008 k-points, 4 steps) on 16 vCPUs (Intel Xeon).", "r²SCAN single point with band energies (6 atoms, 576 k-points, bands at 348 k-points): 9 s on 16 vCPUs (Intel Xeon).", "Together these used 13 vCPU-minutes."]}}